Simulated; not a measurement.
{"formula": "Zr2Ni2InBi", "space_group": "I-42d", "property": "band gap", "method": {"name": "HSE06, without phonons or spin–orbit coupling, but for the values that name the coupling", "program": "dft", "known_error": "In our tests on eight compounds of Cr, Fe, Co or Ni without moments, HSE06's gap was always wider than the measured one, by 0.5 to 2.3 eV, about as much as it lay above plain r²SCAN's."}, "notes": ["The change that spin–orbit coupling makes to the gap is from HSE06 made self-consistent with it."], "values": {"band_gap_eV": 0.5, "gap_type": "direct", "valence_top_at": "Γ", "conduction_bottom_at": "Γ", "least_direct_gap_eV": 0.5, "band_gap_with_spin_orbit_eV": 0.48, "least_direct_gap_with_spin_orbit_eV": 0.48}, "structure": {"cell": {"a": 6.171, "c": 12.371}, "sites": [["Zr", "8c", 0, 0, 0.2443], ["Ni", "8d", 0.2502, 0.25, 0.125], ["In", "4a", 0, 0, 0], ["Bi", "4b", 0, 0, 0.5]], "relaxed_in": "r²SCAN", "starting_structure": "a calculated one from the Open Quantum Materials Database"}, "ground_state": {"method": "r²SCAN", "program": "dft", "energy_above_hull_meV_per_atom": 0, "band_gap_eV": 0.54, "band_gap_with_spin_orbit_eV": 0.53, "magnetic_order": "none"}, "notes_on_the_results": {"notes": ["The coupling changes the ground state's gap, and its direct gaps on average, by so little that the bands are taken not to be inverted by it."]}, "run_times": {"this_property": ["HSE06 single point with band energies (12 atoms, 75 k-points, bands at 5 k-points): 2.4 min on 16 vCPUs (Intel Xeon).", "HSE06+SOC single point with band energies, 2 runs (12 atoms, 75 k-points, bands at 1 k-point): 4.2 to 4.5 min each on 32 vCPUs (AMD EPYC).", "Together these used 5.2 vCPU-hours."]}}